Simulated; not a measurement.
{"formula": "Sr2Ag2Sn", "space_group": "C2/c", "property": "relaxed structure and formation energy", "method": {"name": "r²SCAN", "program": "dft", "known_error": "On alloys and other crystals with few anions or none in our tests, it missed measured formation enthalpies by 0.05 eV per atom and volumes by 1.5% on average. Its competing phases and elements may have used any of our builds. Put on one zero, their energies agreed within 0.13 meV per atom in nine of ten, but about one magnetic run in fifty ended in another state."}, "notes": ["A learned potential took the relaxation's first steps, and DFT finished it. No distortion of lower symmetry was looked for, except any that an order of spins or orbitals brings, so the crystal may be unstable against one.", "The values with spin–orbit coupling rest on a further run, with no atom moved. All the others leave it out.", "The hull is built from a list of measured and predicted phases of these elements, in the same method. Most of those were relaxed by a learned potential and then loosely by DFT, which in a few left the potential's cell as it was.", "In our tests the cohesive energies of 22 transition metals missed by 0.4 eV per atom on average, and a compound carries its elements' errors in proportion.", "The states at the Fermi level are averaged over about 0.1 eV.", "The formation energy is relative to fcc Sr (ferromagnetic in r²SCAN, unlike the real metal; the moments lower that metal by about 8 meV per Sr atom), fcc Ag and grey Sn.", "Our list of phases has no other structure of this formula, so none was compared.", "r²SCAN puts grey tin, the reference for Sn, about 0.1 eV per atom too far below white tin, the metal (against the real difference in Mehl et al., arXiv:2010.07168). So a metal's formation energy can be about 0.1 eV too high for each Sn atom, as our fit to measured intermetallics also finds, with a wide scatter. That changes its energy above the hull only where elemental Sn is a competing phase."], "structure": {"cell": {"a": 10.635, "b": 6.08, "c": 8.901, "beta": 104.94}, "sites": [["Sr", "8f", 0.1506, 0.1449, 0.1507], ["Ag", "8f", 0.1357, 0.3661, 0.4955], ["Sn", "4e", 0, 0.6692, 0.25]], "relaxed_in": "r²SCAN", "before_relaxation": {"source": "a calculated one from the Open Quantum Materials Database", "space_group": "C2/c", "cell": {"a": 10.709, "b": 6.125, "c": 8.867, "beta": 104.92}, "sites": [["Sr", "8f", 0.1508, 0.1428, 0.1504], ["Ag", "8f", 0.135, 0.3664, 0.4944], ["Sn", "4e", 0, 0.6708, 0.25]]}}, "values": {"formation_energy_eV_per_atom": -0.487, "energy_above_hull_meV_per_atom": 10, "cohesive_energy_eV_per_atom": 3.0, "band_gap_eV": 0.0, "states_at_fermi_level_per_eV_per_atom": 0.16, "unenhanced_sommerfeld_coefficient_mJ_per_K2_per_mol_of_atoms": 0.37, "density_g_per_cm3": 6.09, "volume_Å3_per_atom": 27.81, "magnetic_order": "none", "formation_energy_with_spin_orbit_eV_per_atom": -0.487, "band_gap_with_spin_orbit_eV": 0.0, "states_at_fermi_level_with_spin_orbit_per_eV_per_atom": 0.16, "dimensions_of_bonding": 3, "is_polar": false, "nearest_neighbours_Å": {"Ag–Ag": 2.79, "Ag–Sn": 2.94, "Sr–Ag": 3.27}, "neighbours": {"Sr": "6 Ag at 3.27 to 3.39 Å, 4 Sn at 3.53 to 3.77 Å and 5 Sr at 3.86 to 4.04 Å", "Ag": "2 Ag at 2.79 and 3.33 Å, 2 Sn at 2.94 and 2.99 Å and 6 Sr at 3.27 to 3.39 Å", "Sn": "4 Ag (2 at 2.94 and 2 at 2.99 Å) and 8 Sr at 3.53 to 3.77 Å [distorted icosahedron]"}, "lowest_mixture_of_other_formulas": [{"formula": "SrAg2", "space_group": "Imma", "share_of_atoms": 0.4, "formation_energy_eV_per_atom": -0.287, "structure_is_from": "the Materials Project"}, {"formula": "SrAgSn", "space_group": "Imm2", "share_of_atoms": 0.4, "formation_energy_eV_per_atom": -0.578, "structure_is_by_analogy": true}, {"formula": "Sr2Sn", "space_group": "Pnma", "share_of_atoms": 0.2, "formation_energy_eV_per_atom": -0.753, "structure_is_from": "the Materials Project"}], "energy_above_that_mixture_meV_per_atom": 10}, "notes_on_the_results": {"notes": ["The relaxed crystal is itself among the listed phases, one from OQMD.", "No lower state came from starting with parallel spins.", "It has no gap, as the valence and conduction bands overlap, by at least 0.33 eV.", "With spin–orbit coupling it has no gap, as the valence and conduction bands overlap by at least 0.33 eV. Without it there is none, as they overlap by at least 0.33 eV. The two overlaps come from different k-points, so a change in them needn't all be the coupling's."]}, "run_times": {"relaxation_and_ground_state": ["The learned potential PET-MAD, first guess at the structure, which DFT may not use (10 atoms): 9 s on 4 vCPUs (AMD EPYC).", "r²SCAN single point, 2 runs (10 atoms): 14 s (30 k-points, spin-polarised) and 15 s (120 k-points, light settings) on 4 vCPUs (AMD EPYC).", "r²SCAN single point, 3 runs (10 atoms): from 7 s (120 k-points, spin-polarised, light settings) to 10 s (320 k-points) on 16 vCPUs (AMD EPYC), summing to 27 s.", "r²SCAN relaxation (10 atoms, 144 k-points, 4 steps): 15 s on 16 vCPUs (AMD EPYC).", "r²SCAN single point with band energies, 3 runs (10 atoms, 192 k-points): from 9 s (bands at 15 k-points) to 24 s (bands at 232 k-points) on 16 vCPUs (AMD EPYC), summing to 45 s.", "r²SCAN single point with density of states (10 atoms, 75 k-points, 600-point k-mesh for the density of states): 12 s on 16 vCPUs (AMD EPYC).", "r²SCAN+SOC single point with density of states (10 atoms, 75 k-points, 600-point k-mesh for the density of states): 51 s on 16 vCPUs (AMD EPYC).", "r²SCAN+SOC single point with band energies (10 atoms, 75 k-points, bands at 12 k-points): 16 s on 16 vCPUs (AMD EPYC).", "Together these used 47 vCPU-minutes."]}}